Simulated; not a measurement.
{"formula": "Y4AsP2", "space_group": "Cmcm", "property": "magnetic ground state among collinear orders", "method": {"name": "r²SCAN", "program": "dft", "known_error": "On metals with no moment on V to Ni or in an f shell in our tests, it told rightly whether a magnet has a net moment or is an antiferromagnet in 4 of 7, gave moments to 7 of 18 that have no magnetic order, and made weak magnets' moments several times too large. Its competing phases and elements may have used any of our builds. Put on one zero, their energies agreed within 0.13 meV per atom in nine of ten, but about one magnetic run in fifty ended in another state."}, "notes": ["The moments are spins alone, and a site's is that within a sphere whose radius is about 0.4 of its atom's shortest bond.", "A label such as Y2 counts that element's sites, in the structure's order."], "caution": "Some of these results are doubtful; see the notes after them.", "values": {"magnetic_order": "antiferromagnetic", "kind_of_order_is_decided_in_this_method": true, "net_moment_μB_per_formula_unit": 0.0, "site_moments_μB": {"Y2": [0.05, -0.05], "Y3": [0.06, -0.06]}, "list_of_orders": [{"order": "the ground state's order", "energy_meV_per_magnetic_atom": -10.3}, {"order": "parallel spins", "energy_meV_per_magnetic_atom": 0}, {"order": "no moments", "energy_meV_per_magnetic_atom": 7.2}]}, "structure": {"cell": {"a": 3.993, "b": 13.065, "c": 13.231}, "sites": [["Y", "4a", 0, 0, 0], ["Y", "4c", 0, 0.4516, 0.25], ["Y", "8f", 0, 0.27, 0.6197], ["As", "4c", 0, 0.1087, 0.25], ["P", "8f", 0, 0.365, 0.0629]], "relaxed_in": "r²SCAN", "starting_structure": "a calculated one from the Alexandria database"}, "ground_state": {"method": "r²SCAN", "program": "dft", "energy_above_hull_meV_per_atom": 36}, "notes_on_the_results": {"notes": ["By their coarse meshes of k-points, the list's energies can be several meV off.", "Spins are parallel out to 3.45 Å, and opposed in all of the Y3–Y3 pairs at 3.78 Å and in none of the Y2–Y3 pairs at 3.92 Å. Only some starts reach its moments, and DFT often gives such a metal moments that the real one lacks, so this one's may not be real.", "This is the lowest state found from seven collinear starts. The list's distances and energies, per magnetic atom, are from rougher runs with fewer k-points, on the structure relaxed from parallel spins. With the full k-points, and relaxed only where that promised a gain, this state lies 9.5 meV per magnetic atom below parallel spins. Relaxing this order promised next to no gain, so its structure is the one to which the parallel start relaxed. Most of the moment lies outside the spheres of the atoms that count as magnetic, so these energies aren't couplings between those atoms' spins. The atoms that count as magnetic here are 3/4 of the Y."]}}